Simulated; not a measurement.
{"formula": "HfV3In2C2", "space_group": "P3m1", "property": "magnetic moments under pressure", "method": {"name": "r²SCAN, from cells of slightly less and more volume with the shape and atoms relaxed, at 0 K", "program": "dft", "known_error": "In our tests of r²SCAN on three strongly magnetic metals, the net moment's fall with pressure was within 12% of the measured one in two of them, but three times too small in YFe₂, and in 29 crystals whose d ln m/d ln V was 1 or more, another meta-GGA found no magnetic order in half, and typically differed by a factor of two in the rest."}, "notes": ["The values leave out spin–orbit coupling."], "caution": "The crystal's structure or ground state is in some doubt; see the notes after the results.", "structure": {"cell": {"a": 3.11, "c": 13.78}, "sites": [["Hf", "1a", 0, 0, 0], ["V", "1a", 0, 0, 0.3524], ["V", "1b", "1/3", "2/3", 0.4959], ["V", "1b", "1/3", "2/3", 0.8314], ["In", "1a", 0, 0, 0.6641], ["In", "1b", "1/3", "2/3", 0.1851], ["C", "1c", "2/3", "1/3", 0.4238], ["C", "1c", "2/3", "1/3", 0.9045]], "relaxed_in": "r²SCAN", "starting_structure": "a calculated one from the Open Quantum Materials Database"}, "values": {"log_moment_slope_with_log_volume": 7.24, "hydrostatic_bulk_modulus_GPa": 135}, "ground_state": {"method": "r²SCAN", "program": "dft", "energy_above_hull_meV_per_atom": 54, "magnetic_order": "antiferromagnetic", "kind_of_order_is_decided_in_this_method": false}, "notes_on_the_results": {"notes": ["With 2% less and more volume (steps of 0.02 in ln V), and the shape and atoms relaxed, in the same magnetic order, the pressure changes by +2.76 and −2.64 GPa, which is a bulk modulus of 135 GPa. Each 1% of volume changes a by 0.36% and c by 0.29%.", "The integral of the spin density's size, which is 0.27 μB per atom, changes by −16.59% when squeezed and by +12.36% when stretched, so d ln m/d ln V is 7.24.", "The remaining notes are on the crystal's structure and ground state.", "The magnetic order is undecided, since the lowest states are too close to rank with confidence. DFT often gives a metal weak moments that the real one lacks, so this one's may not be real."]}, "run_times": {"this_property": ["r²SCAN relaxation in a fixed cell, 7 runs (16 atoms, 512 k-points, spin-polarised): from 40 s (3 steps) to 62 s (4 steps) on 16 vCPUs, summing to 5.7 min."]}}